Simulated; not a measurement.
{"fragment": "IrO", "formula": "IrO", "covered_by": "O*, 8 in the cell, or 7.8 a nm²", "face": "Ir(111)", "about": "Part of a network of reactions for the thermal atomic layer deposition of Ir on itself. The slab was cut from the crystal at rev-vdW-DF2's lattice (a = 3.859 Å), and is 11.1 Å thick, with its lowest 67% of atoms held. In rev-vdW-DF2's tests of this slab with Cl, CO and an adatom, a finer k-mesh than the energies' moved an energy of adsorption by up to 0.02 eV (1.0%), a wider cell (where the site was the same) by 0.05 eV (2.3%), and more held layers by 0.06 eV (2.9%), where the percentages are of those energies' mean size.", "method": "Plane-wave PAW DFT in our DFT code. rev-vdW-DF2 made the structures and vibrations, from starts that learned potentials proposed, and r²SCAN+rVV10, optB88-vdW and RPBE are single points on those structures. optB88-vdW is close kin to rev-vdW-DF2, so their agreement shows little. RPBE has no dispersion, so it binds large fragments too weakly, to the slab and to each other. A star marks what is adsorbed. Energies are electronic, with no zero-point energy unless they say so. PET-MAD ran with D3 dispersion. The slab is Ir96, with its lowest 64 atoms held, in a cell of 1.03 nm² by 27.5 Å, with a dipole correction. Its k-mesh is 2×2 shifted for structures and 3×3 shifted for energies, which are extrapolated from a Gaussian smearing of 0.2 eV. Each energy had a search for lower electronic states. rev-vdW-DF2's also tested for a magnet, and the other methods have spin only where it found one. In a bond or a structure the slab's atoms are marked (s) and the layer's (l), and z is from the slab's highest atom under the layer alone. Atoms count as bonded within 1.22 times the sum of their covalent radii plus 0.1 Å, and hollows of different stacking aren't told apart. Wavenumbers are with the slab held still, so by the reduced mass the stretch of a bond to one of its atoms is too low, by up to about half where that atom is much the lighter. The layer is held still too, so the stretch of a heavy atom's bond to one of its light atoms can be several times too low. The layer's copies are spectators, and whatever the equation names is added to them. Every structure has that same count, which stay whole on the slab but are arranged anew, and its energy is taken against the layer alone, as its own search arranged it, which needn't be the lowest way. What is added can squeeze the spectators into the rest of a small cell, which can cost more than on a wide face at this coverage. Only a metal atom that is added, bare or in a complex, may bond to spectators, and not if one of its ligands is their like. Any other bond to one counts as another species, and so as another step. Whether such a layer would form, or last at a process's temperature, isn't tested here.", "the_layer_alone_in_rev-vdW-DF2": {"copies_by_their_bonds": {"O to 3 Ir": 8}}, "known_errors": ["Against 9 binding energies of H, O and small molecules on Ru, Rh and Ir, derived from measurements, the mean absolute error was 0.33 eV (29% of the mean size) in rev-vdW-DF2, 0.49 (43%) in r²SCAN+rVV10, 0.33 (29%) in optB88-vdW and 0.29 (25%) in RPBE. In rev-vdW-DF2, all of them were too strong. RPBE's error is mostly that of NH₃ and two alkanes, which it binds too weakly or not at all. In rev-vdW-DF2, 7 differences between them of over 0.2 eV (0.61 on average) were 25% off, and 100% had the right sign. So rev-vdW-DF2 missed our pass mark (0.2 eV and 25%, with differences under 50% off and 85% right in sign). Trends between faces are barely tested. No measured case had a halogen, a precursor or a large ligand, or was on Mo or a compound.", "In all 26 whole reactions that were checked against tabulated enthalpies (of metal halides, carbonyls and RuO₄), all four methods put the way from the gaseous precursor to the film too far uphill, by a mean 1.6 to 1.9 eV a molecule (47% to 57% of the mean size). Their spread doesn't show this error, and how it's shared among the steps is unknown.", "That check is of clean faces. Among spectators only two values were checked, water's binding among O on Ru and CO's barrier to burning among O on Rh (with 0.44 of a layer, against the measured 0.5), and the mean absolute error was 0.18 eV (20% of the mean size) in rev-vdW-DF2, 0.33 (37%) in r²SCAN+rVV10, 0.18 (21%) in optB88-vdW and 0.27 (30%) in RPBE. These are too few for a pass.", "A lower arrangement may exist. A fragment that is no step's reactant has seldom had such a start.", "Of 161 random states and tops on covered faces, a search twice as long from another seed found one lower by over 0.1 eV for 29 (18%), by 1.12 eV at most, and only a higher one for 25. It found one for 1 of the 2 that had none.", "In 14 random cases with no spin in the narrower cells, VASP's r²SCAN+rVV10 gave the saddles' heights over their two ends within 0.008 eV of this program's on average (1.0% of their mean size), and 0.04 eV at worst."], "search": "The learned potential PET-MAD relaxed 56 starts, and then 32 changes to the lowest. Some were set aside, as it bonded to a spectator (14 starts). Another learned potential relaxed the lowest again. DFT relaxed 3 of the proposed structures.", "reaction": "Ir(solid) + H2O(g) → IrO* + H2(g)", "its_energy_eV": {"covered": {"rev-vdW-DF2": 2.5, "r²SCAN+rVV10": 2.59, "optB88-vdW": 2.4, "RPBE": 2.53, "range": "0.19 eV, 8% of their mean size (0.19 eV without RPBE)", "signs": "agree"}, "clean": {"rev-vdW-DF2": 1.27, "r²SCAN+rVV10": 1.35, "optB88-vdW": 1.15, "RPBE": 1.26}}, "rise_from_the_clean_face_eV": {"rev-vdW-DF2": 1.23, "r²SCAN+rVV10": 1.24, "optB88-vdW": 1.25, "RPBE": 1.28, "range": "0.05 eV, 4% of their mean size (0.02 eV without RPBE)", "signs": "agree"}, "in_rev-vdW-DF2": {"bonded": "Ir to 3 Ir", "bonded_on_the_clean_face": "Ir to 3 Ir", "bonds_to_the_slab_Å": {"Ir1–Ir(s)": [2.49, 2.49, 2.49]}, "own_bonds_Å": {"Ir1–O2": 1.7}, "bader_charge_e": 0.03, "bader_charges_e": {"Ir1": 0.63, "O2": -0.6}, "work_function_eV": {"the_layer_alone": 6.22, "with_it": 6.59}, "wavenumbers_cm-1": "71 72 151 155 160 934", "to_the_nearest_spectators_Å": ["Ir1–O(l) 4.15", "Ir1–O(l) 4.16", "Ir1–O(l) 4.16"], "structure_Å": "Ir1 0.00 0.00 1.83; O2 0.01 0.00 3.53; Ir(s) -1.40 -0.80 -0.07; Ir(s) 1.38 -0.81 -0.08; Ir(s) -0.01 1.60 -0.08; O(l) 2.69 3.11 1.25; O(l) -2.63 3.17 1.27; O(l) 4.05 0.76 1.25"}, "run_times": ["a search for a fragment's layers with the learned potential PET-MAD (114 atoms): 1,346 s on 16 vCPUs (AMD EPYC).", "anneals by molecular dynamics, and relaxations with a learned potential, and not DFT (104 atoms): 141 s on one shared H100.", "relaxations with a learned potential, and not DFT, 2 runs (104 to 106 atoms): 1 s each on one shared H100.", "rev-vdW-DF2 relaxation of a slab in our DFT code, 7 runs (104 to 106 atoms): 69 to 248 s each on 16 vCPUs (AMD EPYC, Intel Xeon).", "rev-vdW-DF2 single point on a slab in our DFT code, with a search for lower electronic states, 3 runs (104 to 106 atoms): 40 to 1,903 s each on 16 vCPUs (AMD EPYC, Intel Xeon).", "a search for a fragment's poses with the learned potential PET-MAD (98 atoms): 117 s on 16 vCPUs (AMD EPYC).", "a search for a fragment's poses among spectators with the learned potential PET-MAD (106 atoms): 209 s on 16 vCPUs (AMD EPYC).", "r²SCAN+rVV10 single point on a slab in our DFT code, with a search for lower electronic states, 2 runs (104 to 106 atoms): 213 to 327 s each on 16 vCPUs (AMD EPYC).", "optB88-vdW single point on a slab in our DFT code, with a search for lower electronic states, 2 runs (104 to 106 atoms): 60 to 136 s each on 16 vCPUs (AMD EPYC, Intel Xeon).", "RPBE single point on a slab in our DFT code, with a search for lower electronic states, 2 runs (104 to 106 atoms): 47 to 91 s each on 16 vCPUs (AMD EPYC).", "rev-vdW-DF2 force constants of an adsorbate by finite differences in our DFT code (106 atoms): 233 s on 16 vCPUs (AMD EPYC)."]}